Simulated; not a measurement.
{"formula": "BaBi2CuS4", "space_group": "Cmcm", "property": "Bader charges", "method": {"name": "r²SCAN+rVV10, with Bader's analysis of the density", "program": "our DFT code", "known_error": "In our tests on over 100 crystals, our DFT code's and VASP's mean charges of an element differed by 0.01 e in the median, and by about 0.3 e at most, in perchlorates, where our DFT code's match a calculation with all the electrons."}, "notes": ["Sites are numbered by element in the order of the structure's list, and are given only where an element's atoms differ by 0.05 e or more.", "A Bader charge is not an oxidation state: in a salt it's usually smaller, and in an alloy it also counts how the atoms share the space.", "Our own script averages the atoms' charges, and gives any maximum of the density on a bond between two like atoms of a non-metal or metalloid to those atoms.", "Electrons between the atoms, as in an electride, count as an atom's unless the density has a maximum there.", "The values leave out spin–orbit coupling."], "values": {"mean_charges_e": {"Ba": 1.49, "Bi": 1.16, "Cu": 0.46, "S": -1.07}, "charges_of_unlike_sites_e": {"S1": -1.01, "S2": -1.1, "S3": -1.09}, "mean_basin_volumes_Å3": {"Ba": 26.6, "Bi": 23.0, "Cu": 13.9, "S": 27.0}}, "structure": {"cell": {"a": 4.369, "b": 12.823, "c": 13.891}, "sites": [["Ba", "4c", 0, 0.1178, 0.25], ["Bi", "8f", 0, 0.3728, 0.0515], ["Cu", "4c", 0, 0.851, 0.25], ["S", "4a", 0, 0, 0], ["S", "4c", 0, 0.433, 0.25], ["S", "8f", 0, 0.2665, 0.6184]], "relaxed_in": "r²SCAN+rVV10", "starting_structure": "a calculated one from the Alexandria database"}, "ground_state": {"method": "r²SCAN+rVV10", "program": "our DFT code", "energy_above_hull_meV_per_atom": 109, "magnetic_order": "none"}, "notes_on_the_results": {"notes": ["The remaining notes are on the crystal's structure and ground state.", "Spin–orbit coupling takes the ground state's density of states at the Fermi level from 0.15 to 0.19 per eV per atom."]}, "run_times": {"this_property": ["Our DFT code, r²SCAN+rVV10 single point with Bader charges (16 atoms, 240 k-points): 18 s on 16 vCPUs (AMD EPYC)."]}}